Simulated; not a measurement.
{"molecule": "YCl3(NCMe)", "what": "How (acetonitrile)trichloroyttrium ionises, takes up an electron and breaks into ions, in the gas", "formula": "C2H3Cl3NY", "ligands": {"NCMe": "acetonitrile"}, "about": "Each species is calculated as one molecule in vacuum, in its lowest form found. Molecules are chosen to fill series, and some have never been made.", "series": ["The ions of MCl3(NCMe), in the gas", "The ions of YCl3L (L neutral), in the gas", "Ions by the loss of Cl from MCl3(NCMe), in the gas", "Ions by the loss of Cl from YCl3L (L neutral), in the gas", "Ions by the loss of NCMe from MCl3(NCMe), in the gas", "Ions by the loss of L from YCl3L (L neutral), in the gas"], "method": {"program": "PySCF 2.15.1, with density fitting. Our own code converges most of its orbitals, by direct minimisation, moves the atoms, and does some of its sums in a faster order.", "structures": "Relaxed in ωB97X-D3(BJ) and def2-TZVP (def2-SVP on C and H past 12 atoms), with core potentials beyond Kr, and with diffuse s and p functions for an anion. Differences of its forces gave the harmonic vibrations. Hirshfeld's charges and spins rest on spherical, spin-restricted Hartree–Fock atoms in their ground configurations, with fractional fillings.", "search": "A neutral's shapes, conformers and spins were searched with the learned potential OrbMol-v2, and then with DFT. Each ion was relaxed in its likely spins, first in def2-SVP, from the neutral's structure, from forms that the potential proposed and, with up to 8 atoms, from stretched and bent ones. It's the lowest form that any start reached, even if its bonds changed. Other isomers weren't searched for, and may lie lower. Anions were also given a start with an acetonitrile bound side-on. DFT then also relaxed YCl2(NCMe)⁻ from the potential's forms with an acetonitrile split into CH3 and CN on the metal. Whatever its spin, such a further form is given only if, with the shared terms, it's over 0.05 eV below the first in ωB97M-V, and below it in another functional too.", "energies": "Differences of single points on those structures, with all electrons and scalar relativity (X2C), in x2c-TZVPPall with diffuse s, p and d functions (on H, x2c-TZVPall with a diffuse s). Each electronic state is the lowest found in ωB97X-D3(BJ), and the other methods start from it. Open shells are unrestricted, and so is a singlet where that was found to lower it. The main method is ωB97M-V, whose VV10 term is added after convergence, and B2GP-PLYP is a double hybrid. Each species has the spin that is lowest in ωB97M-V, unless all three other functionals put another lower. PBE0, and r²SCAN more so, tend to spread a hole or an extra electron too widely, which makes such ions too stable. An anion counts only if it holds its electron, in ωB97M-V and at its own structure, since the energy of one that doesn't depends on the basis.", "CCSD(T)": "On BHandHLYP's determinant of the same state, in x2c-QZVPPall with diffuse s to f functions (on H, x2c-TZVPPall with diffuse s and p). The empty orbitals are cut to the natural ones with fillings over about 10⁻⁴, and MP2 adds the rest. The valence is correlated, with the outer core of groups 1 to 12 and the filled d shell of groups 13 and 14. It isn't extrapolated to a complete basis.", "shared_terms": "Every method's value includes the same spin–orbit shift, from two-component X2C with Boettger's screening, in a split-valence basis, with 30% exact and 70% non-collinear Slater exchange, whose spin part is scaled where a transition metal's spin would otherwise change. In tests that scaling itself lowered a state by up to 0.14 eV (2% of an ionisation energy), and which states had it isn't recorded. The shift can also miss much of a degenerate level's lowering, which matters most in small radicals of heavy metals. Adiabatic values and thresholds are for 0 K, with the same unscaled zero-point energies. Vertical ones have none. An affinity is positive where the anion lies below the neutral.", "neutrals_whose_search_was_refined_in_PBE0-D3(BJ)_in_dft": ["YCl3(NCMe)", "YCl3", "MeCN"]}, "checks_against_measurements": ["On 24 measured vertical ionisation energies of transition metals' compounds (d⁰ and d¹⁰ halides and oxides, metallocenes and two carbonyls), ωB97M-V is off by a mean of 0.22 eV (2.3%), which passes the limit of 5% that was set beforehand, as do its trends. It had no case like this one, so this counts as unchecked.", "On 23 measured adiabatic ionisation energies of transition metals' compounds (small oxides, carbonyls, Cp compounds and three monofluorides), ωB97M-V is off by a mean of 0.22 eV (2.9%), which passes the limit of 5% that was set beforehand, as do its trends. It had no case like this one, so this counts as unchecked.", "On 36 measured adiabatic electron affinities of transition metals' compounds (mostly oxides and carbonyls, with only two halides), ωB97M-V is off by a mean of 0.20 eV (9.8%), which passes the limit of 12% that was set beforehand, as do its trends. It had no case like this one, so this counts as unchecked.", "On 14 measured vertical detachment energies (two thirds of them of metal halides' closed-shell anions), ωB97M-V is off by a mean of 0.13 eV (2.7%), but that is too few to judge. It gave no value for 1 more. Its mean signed error is -2.0%, and its largest is 0.22 eV. Its differences between related molecules are 17% off, and 5 of the 5 that are clearly not zero have the right sign. The other methods' mean errors are PBE0-D3(BJ) 11.1% on 14, r²SCAN-D4 15.0% on 14, B2GP-PLYP-D3(BJ) 5.4% on 14, CCSD(T) 1.2% on 14.", "On 16 measured thresholds of dissociative ionisation (of halomethanes, three hydrides and three carbonyls), ωB97M-V is off by a mean of 0.25 eV (2.1%), which passes the limit of 3% that was set beforehand, as do its trends. It had no case like this one, so this counts as unchecked.", "Vertical affinities and the other thresholds have no check of their own."], "check_of_the_search": "120 of these molecules, of up to 25 atoms, were drawn at random and calculated again from other starts, with twice the search. Of 63 main-group ones, 59 kept their ionisation energies and adiabatic affinity within 0.05 eV (about 0.5% of an ionisation energy), and in 1 a value changed by over 0.2 eV or only one search found the ion. Of 57 with a transition metal, 54 kept their ionisation energies and adiabatic affinity within 0.05 eV (about 0.5% of an ionisation energy), and in none a value changed by over 0.2 eV or only one search found the ion.", "check_in_a_second_code": "Psi4 1.11 repeated ωB97M-V's single points for 56 small molecules drawn at random, from its own first guess and with no search for the electronic state. Of 99 adiabatic ionisation energies and affinities, 88 agree within 0.02 eV (about 0.2% of an ionisation energy, or 1% of an affinity), and 9 differ by over 0.1 eV. In 8 of those Psi4's total energies are the higher, as they would be if it stopped in a higher state. The median difference is 0.3 meV. ", "ionisation": {"vertical_ionisation_energy": {"eV": {"ωB97M-V": 10.62, "PBE0-D3(BJ)": 10.02, "r²SCAN-D4": 9.72, "B2GP-PLYP-D3(BJ)": 10.41, "CCSD(T)": 10.75}, "agreement": "They agree on its sign, and span 1.03 eV (10% of ωB97M-V's).", "of_which_eV": {"spin–orbit": -0.01}}, "adiabatic_ionisation_energy": {"eV": {"ωB97M-V": 9.61, "PBE0-D3(BJ)": 9.4, "r²SCAN-D4": 9.37, "B2GP-PLYP-D3(BJ)": 9.62, "CCSD(T)": 9.76}, "agreement": "They agree on its sign, and span 0.39 eV (4% of ωB97M-V's).", "of_which_eV": {"zero-point": 0.0, "spin–orbit": 0.0}}, "the_ion's_relaxation_from_the_neutral's_structure_in_ωB97M-V_eV": -1.01, "the_orbital_that_is_emptied_in_ωB97M-V": {"percent_on": {"Cl 3p": 100}, "rms_radius_Å": 2.6, "without_that_electron_it_is_a": "doublet"}}, "attachment": {"vertical_electron_affinity": {"eV": {"ωB97M-V": 0.2, "PBE0-D3(BJ)": 0.39, "r²SCAN-D4": 0.43, "B2GP-PLYP-D3(BJ)": 0.27, "CCSD(T)": 0.35}, "agreement": "They agree on its sign, and span 0.23 eV (115% of ωB97M-V's).", "of_which_eV": {"spin–orbit": 0.0}}, "adiabatic_electron_affinity": {"the_ion_is": "rearranged", "eV": {"ωB97M-V": 1.45, "PBE0-D3(BJ)": 1.55, "r²SCAN-D4": 1.61, "B2GP-PLYP-D3(BJ)": 1.4, "CCSD(T)": 1.43}, "agreement": "They agree on its sign, and span 0.21 eV (14% of ωB97M-V's).", "of_which_eV": {"zero-point": 0.05, "spin–orbit": 0.0}}, "anion's_vertical_detachment_energy": {"the_ion_is": "rearranged", "eV": {"ωB97M-V": 3.47, "PBE0-D3(BJ)": 3.54, "r²SCAN-D4": 3.44, "B2GP-PLYP-D3(BJ)": 3.35, "CCSD(T)": 3.32}, "agreement": "They agree on its sign, and span 0.22 eV (6% of ωB97M-V's).", "of_which_eV": {"spin–orbit": 0.0}}, "the_ion's_relaxation_from_the_neutral's_structure_in_ωB97M-V_eV": -1.21, "the_extra_electron's_orbital_in_the_relaxed_anion_in_ωB97M-V": {"percent_on": {"N 2p": 39, "C 2p": 28, "C 2s": 8, "Y 4d": 8, "beyond the free atoms' filled and partly filled shells": 9}, "rms_radius_Å": 1.8, "without_that_electron_it_is_a": "singlet"}, "notes": ["YCl3(NCMe)⁻ has 1 new Y–C contact at a bonding distance (2.48 Å).", "A spectrum is unlikely to show the adiabatic value, since that form is so unlike the neutral, and a barrier may lie between them.", "In the search's def2-SVP, the lowest form with the neutral's bonds is a doublet 0.2 eV higher, which may not be a minimum."]}, "breaking": {"a_threshold_is": "The least energy that an electron has to bring, for two parts at rest in their lowest forms. An ion can appear later than that, since no barrier or rate of breaking is calculated, and attachment happens only at the molecule's resonances, which aren't calculated either. A negative threshold means that the step gives out energy. To break a bond into neutrals or an ion pair, an electron usually has to excite the molecule first, which can take several eV more than the energy given. Only the breaks that are listed were calculated, and another, such as one within a ligand or the loss of H2 or HX, may need less.", "breaks": [{"parts": [{"species": "YCl2(NCMe)", "name": "(acetonitrile)dichloroyttrium", "spins": {"YCl2(NCMe)": "doublet", "YCl2(NCMe)⁺": "singlet", "YCl2(NCMe)⁻": "singlet"}, "in_ωB97M-V_eV": {"adiabatic ionisation energy": 5.64, "adiabatic electron affinity, to YCl2(NCMe)⁻ (rearranged)": 3.55}, "notes": ["YCl2(NCMe) has 1 further Y–C contact at a bonding distance (2.44 Å).", "YCl2(NCMe)⁻ has 1 stretched or broken C–C bond (4.68 Å) and 1 new Y–C contact at a bonding distance (2.36 Å).", "In the search's def2-SVP, the lowest form with the neutral's bonds is a singlet 1.3 eV higher, which may not be a minimum."]}, {"species": "Cl", "name": "chlorine atom", "spins": {"Cl": "doublet", "Cl⁺": "triplet", "Cl⁻": "singlet"}, "in_ωB97M-V_eV": {"adiabatic ionisation energy": 12.99, "adiabatic electron affinity": 3.59}}], "thresholds": [{"bond dissociation energy at 0 K": "YCl3(NCMe) → YCl2(NCMe) + Cl", "eV": {"ωB97M-V": 5.23, "PBE0-D3(BJ)": 5.01, "r²SCAN-D4": 5.02, "B2GP-PLYP-D3(BJ)": 5.27, "CCSD(T)": 5.27}, "agreement": "They agree on its sign, and span 0.26 eV (5% of ωB97M-V's).", "of_which_eV": {"zero-point": -0.05, "spin–orbit": -0.04}}, {"dissociative ionisation": "e⁻ + YCl3(NCMe) → YCl2(NCMe)⁺ + Cl + 2 e⁻", "eV": {"ωB97M-V": 10.87, "PBE0-D3(BJ)": 10.78, "r²SCAN-D4": 10.82, "B2GP-PLYP-D3(BJ)": 10.89, "CCSD(T)": 10.93}, "agreement": "They agree on its sign, and span 0.15 eV (1% of ωB97M-V's).", "of_which_eV": {"zero-point": -0.03, "spin–orbit": -0.04}, "dissociation_energy_of_YCl3(NCMe)⁺_into_these_in_ωB97M-V_eV": 1.26}, {"dissociative ionisation": "e⁻ + YCl3(NCMe) → YCl2(NCMe) + Cl⁺ + 2 e⁻", "eV": {"ωB97M-V": 18.21, "PBE0-D3(BJ)": 17.98, "r²SCAN-D4": 18.05, "B2GP-PLYP-D3(BJ)": 18.16, "CCSD(T)": 18.17}, "agreement": "They agree on its sign, and span 0.23 eV (1% of ωB97M-V's).", "of_which_eV": {"zero-point": -0.05, "spin–orbit": -0.01}, "dissociation_energy_of_YCl3(NCMe)⁺_into_these_in_ωB97M-V_eV": 8.6}, {"dissociative attachment": "e⁻ + YCl3(NCMe) → YCl2(NCMe)⁻ (rearranged) + Cl", "eV": {"ωB97M-V": 1.67, "PBE0-D3(BJ)": 1.89, "r²SCAN-D4": 1.87, "B2GP-PLYP-D3(BJ)": 1.78, "CCSD(T)": 1.67}, "agreement": "They agree on its sign, and span 0.22 eV (13% of ωB97M-V's).", "of_which_eV": {"zero-point": -0.23, "spin–orbit": -0.04}, "dissociation_energy_of_YCl3(NCMe)⁻_into_these_in_ωB97M-V_eV": 3.12}, {"dissociative attachment": "e⁻ + YCl3(NCMe) → YCl2(NCMe) + Cl⁻", "eV": {"ωB97M-V": 1.64, "PBE0-D3(BJ)": 1.49, "r²SCAN-D4": 1.45, "B2GP-PLYP-D3(BJ)": 1.76, "CCSD(T)": 1.74}, "agreement": "They agree on its sign, and span 0.31 eV (19% of ωB97M-V's).", "of_which_eV": {"zero-point": -0.05, "spin–orbit": 0.0}, "dissociation_energy_of_YCl3(NCMe)⁻_into_these_in_ωB97M-V_eV": 3.09}, {"ion pair": "e⁻ + YCl3(NCMe) → YCl2(NCMe)⁺ + Cl⁻ + e⁻", "eV": {"ωB97M-V": 7.28, "PBE0-D3(BJ)": 7.26, "r²SCAN-D4": 7.25, "B2GP-PLYP-D3(BJ)": 7.39, "CCSD(T)": 7.4}, "agreement": "They agree on its sign, and span 0.15 eV (2% of ωB97M-V's).", "of_which_eV": {"zero-point": -0.03, "spin–orbit": 0.0}}]}, {"parts": [{"species": "YCl3", "name": "yttrium trichloride", "spins": {"YCl3": "singlet", "YCl3⁺": "doublet", "YCl3⁻": "doublet"}, "in_ωB97M-V_eV": {"adiabatic ionisation energy": 10.6, "adiabatic electron affinity": 1.45}}, {"species": "MeCN", "name": "acetonitrile", "spins": {"MeCN": "singlet", "MeCN⁺": "doublet"}, "in_ωB97M-V_eV": {"adiabatic ionisation energy": 11.86}, "notes": ["No form of MeCN⁻ was found that holds its electron and lies less than 1 eV above MeCN, in ωB97X-D3(BJ) and without zero-point energy."]}], "thresholds": [{"bond dissociation energy at 0 K": "YCl3(NCMe) → YCl3 + MeCN", "eV": {"ωB97M-V": 1.34, "PBE0-D3(BJ)": 1.34, "r²SCAN-D4": 1.35, "B2GP-PLYP-D3(BJ)": 1.42, "CCSD(T)": 1.37}, "agreement": "They agree on its sign, and span 0.08 eV (6% of ωB97M-V's).", "of_which_eV": {"zero-point": -0.04, "spin–orbit": 0.0}}, {"dissociative ionisation": "e⁻ + YCl3(NCMe) → YCl3⁺ + MeCN + 2 e⁻", "eV": {"ωB97M-V": 11.94, "PBE0-D3(BJ)": 11.74, "r²SCAN-D4": 11.67, "B2GP-PLYP-D3(BJ)": 12.02, "CCSD(T)": 12.09}, "agreement": "They agree on its sign, and span 0.42 eV (4% of ωB97M-V's).", "of_which_eV": {"zero-point": -0.04, "spin–orbit": 0.0}, "dissociation_energy_of_YCl3(NCMe)⁺_into_these_in_ωB97M-V_eV": 2.33}, {"dissociative ionisation": "e⁻ + YCl3(NCMe) → YCl3 + MeCN⁺ + 2 e⁻", "eV": {"ωB97M-V": 13.21, "PBE0-D3(BJ)": 13.12, "r²SCAN-D4": 13.02, "B2GP-PLYP-D3(BJ)": 13.48, "CCSD(T)": 13.51}, "agreement": "They agree on its sign, and span 0.49 eV (4% of ωB97M-V's).", "of_which_eV": {"zero-point": -0.18, "spin–orbit": 0.0}, "dissociation_energy_of_YCl3(NCMe)⁺_into_these_in_ωB97M-V_eV": 3.59}, {"dissociative attachment": "e⁻ + YCl3(NCMe) → YCl3⁻ + MeCN", "eV": {"ωB97M-V": -0.11, "PBE0-D3(BJ)": -0.21, "r²SCAN-D4": -0.24, "B2GP-PLYP-D3(BJ)": -0.11, "CCSD(T)": -0.18}, "agreement": "They agree on its sign, and span 0.13 eV (118% of ωB97M-V's).", "of_which_eV": {"zero-point": -0.05, "spin–orbit": 0.0}, "dissociation_energy_of_YCl3(NCMe)⁻_into_these_in_ωB97M-V_eV": 1.34}, {"ion pair": "e⁻ + YCl3(NCMe) → YCl3⁻ + MeCN⁺ + e⁻", "eV": {"ωB97M-V": 11.75, "PBE0-D3(BJ)": 11.58, "r²SCAN-D4": 11.44, "B2GP-PLYP-D3(BJ)": 11.96, "CCSD(T)": 11.96}, "agreement": "They agree on its sign, and span 0.52 eV (4% of ωB97M-V's).", "of_which_eV": {"zero-point": -0.19, "spin–orbit": 0.0}}]}], "notes": ["In ωB97M-V the lowest dissociative ionisation here is e⁻ + YCl3(NCMe) → YCl2(NCMe)⁺ + Cl + 2 e⁻, at 10.87 eV. It's the lowest in the other methods too.", "In ωB97M-V the lowest dissociative attachment here is e⁻ + YCl3(NCMe) → YCl3⁻ + MeCN, at -0.11 eV. It's the lowest in the other methods too."]}, "structures": [{"species": "YCl3(NCMe)", "spin": "singlet", "in_ωB97X-D3(BJ)": {"parts": [{"part": "Y", "count": 1, "Hirshfeld_charge_e": 0.67}, {"part": "Cl", "count": 3, "distances_Å": {"Y–Cl": 2.456}, "Hirshfeld_charge_e": -0.32}, {"part": "NCMe", "count": 1, "distances_Å": {"Y–N": 2.405}, "Hirshfeld_charge_e": 0.29}], "angles_degrees": {"Cl–Y–Cl": [117, 118], "Cl–Y–N": [99, 100]}, "zero_point_energy_eV": 1.369, "atoms_Å": "Y 0.000 0.000 0.000; Cl -1.660 -0.948 -1.541; Cl 2.366 -0.432 -0.492; Cl -0.549 2.126 1.098; C -0.577 -3.136 3.854; C -0.417 -2.217 2.739; N -0.289 -1.496 1.861; H -1.640 -3.304 4.032; H -0.090 -4.081 3.613; H -0.119 -2.703 4.744"}}, {"species": "YCl3(NCMe)⁺", "spin": "doublet", "⟨S²⟩_in_ωB97M-V": 0.76, "starts_relaxed": {"by the learned potential": 24, "by DFT": 2}, "in_ωB97X-D3(BJ)": {"parts": [{"part": "Y", "count": 1, "Hirshfeld_charge_e": 0.89, "Hirshfeld_spin": 0.01}, {"part": "Cl", "count": 2, "distances_Å": {"Y–Cl": 2.534}, "Hirshfeld_charge_e": -0.01, "Hirshfeld_spin": 0.5}, {"part": "Cl", "count": 1, "distances_Å": {"Y–Cl": 2.382}, "Hirshfeld_charge_e": -0.22, "Hirshfeld_spin": 0.0}, {"part": "NCMe", "count": 1, "distances_Å": {"Y–N": 2.362}, "Hirshfeld_charge_e": 0.36, "Hirshfeld_spin": 0.0}], "angles_degrees": {"Cl–Y–Cl": [62, 122], "Cl–Y–N": [112, 114, 116]}, "zero_point_energy_eV": 1.367, "atoms_Å": "Y 0.000 0.000 0.000; Cl -1.972 0.301 -1.562; Cl 2.230 -0.242 -0.802; Cl -1.188 2.241 0.031; C -0.864 -3.074 3.794; C -0.626 -2.159 2.695; N -0.439 -1.435 1.824; H -1.939 -3.237 3.898; H -0.362 -4.021 3.585; H -0.465 -2.639 4.713"}}, {"species": "YCl3(NCMe)⁻", "spin": "doublet", "⟨S²⟩_in_ωB97M-V": 0.75, "starts_relaxed": {"by the learned potential": 24, "by DFT": 4}, "in_ωB97X-D3(BJ)": {"parts": [{"part": "Y", "count": 1, "Hirshfeld_charge_e": 0.53, "Hirshfeld_spin": 0.15}, {"part": "Cl", "count": 3, "distances_Å": {"Y–Cl": 2.526}, "Hirshfeld_charge_e": -0.4, "Hirshfeld_spin": 0.01}, {"part": "NCMe", "count": 1, "distances_Å": {"Y–N": 2.32}, "Hirshfeld_charge_e": -0.35, "Hirshfeld_spin": 0.82}], "angles_degrees": {"Cl–Y–Cl": [107, 108, 112], "Cl–Y–N": [101, 112, 114]}, "zero_point_energy_eV": 1.324, "atoms_Å": "Y 0.000 0.000 0.000; Cl -1.078 -0.897 -2.101; Cl 2.471 0.223 -0.454; Cl -1.076 2.208 0.566; C 0.612 -1.103 3.691; C 0.157 -0.993 2.265; N -0.539 -1.665 1.523; H 0.283 -0.221 4.246; H 0.213 -2.007 4.165; H 1.704 -1.122 3.722"}}], "run_times": ["ωB97X-D3(BJ) relaxations of a neutral species, with its vibrations, and its single points in four functionals and with spin–orbit coupling, and its ions at that structure, its Hartree–Fock orbitals and its dipole in small fields, in PySCF, 2 runs (9 to 10 atoms): 910 to 1,054 s each on 8 vCPUs (AMD EPYC).", "CCSD(T) in a quadruple-zeta basis, in PySCF, 6 runs (10 atoms): 504 to 5,955 s each on 32 vCPUs (AMD EPYC).", "search over the ions' shapes, conformers and spins, with the learned potential OrbMol-v2, 4 runs (4 to 10 atoms): 21 to 40 s each on 4 vCPUs (AMD EPYC, Intel Xeon).", "ωB97X-D3(BJ) relaxations of a cation, with its vibrations, and its single points in four functionals and with spin–orbit coupling, in PySCF, 2 runs (9 to 10 atoms): 523 to 1,098 s each on 8 vCPUs (AMD EPYC, Intel Xeon).", "ωB97X-D3(BJ) relaxations of an anion, with its vibrations, and its single points in four functionals and with spin–orbit coupling, in PySCF, 2 runs (9 to 10 atoms): 810 to 1,826 s each on 8 vCPUs (AMD EPYC).", "search over shapes, conformers and spins, with the learned potential OrbMol-v2 (9 atoms): 41 s on 4 vCPUs (AMD EPYC).", "CCSD(T) in a quadruple-zeta basis, in PySCF, 6 runs (9 atoms): 497 to 2,805 s each on 16 vCPUs (AMD EPYC).", "ωB97X-D3(BJ) relaxations of an anion, with a single point in ωB97M-V, in PySCF (9 atoms): 130 s on 4 vCPUs (AMD EPYC).", "ωB97X-D3(BJ) relaxations of a neutral species, with its vibrations, and its single points in four functionals and with spin–orbit coupling, and its ions at that structure, its Hartree–Fock orbitals and its dipole in small fields, in PySCF, 3 runs (1 to 6 atoms): 20 to 371 s each on 4 vCPUs (AMD EPYC).", "CCSD(T) in a quadruple-zeta basis, in PySCF, 5 runs (1 to 6 atoms): 6 to 49 s each on 4 vCPUs (AMD EPYC, Intel Xeon).", "ωB97X-D3(BJ) relaxations of a cation, with its vibrations, and its single points in four functionals and with spin–orbit coupling, in PySCF, 3 runs (1 to 6 atoms): 14 to 342 s each on 4 vCPUs (AMD EPYC).", "ωB97X-D3(BJ) relaxations of an anion, with its vibrations, and its single points in four functionals and with spin–orbit coupling, in PySCF, 2 runs (1 to 4 atoms): 13 to 439 s each on 4 vCPUs (AMD EPYC).", "CCSD(T) in a quadruple-zeta basis, in PySCF, 6 runs (4 atoms): 143 to 874 s each on 8 vCPUs (AMD EPYC).", "ωB97X-D3(BJ) relaxations of an anion, in PySCF (6 atoms): 135 s on 4 vCPUs (AMD EPYC)."]}